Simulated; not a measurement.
{"formula": "CoInSb", "space_group": "F-43m", "property": "plasma frequency and Fermi velocity", "method": {"name": "r²SCAN", "program": "The DFT code and BoltzTraP2 26.3.1", "known_error": "In our tests on 28 metals, its plasma frequencies missed the measured ones by 13% in the median and were mostly too high, most of all in the magnets Fe and FeSn, at 1.7 and 2.6 times the measured."}, "notes": ["BoltzTraP2 interpolated the bands from 168 irreducible k-points. The sums over the Fermi surface are at 300 K, without spin–orbit coupling, averaged over magnetic domains. The plasma frequency is Drude's, unscreened. All electrons are taken to have one mean free path λ, which isn't calculated. Correlations that make electrons heavier are left out.", "These are the figures of the magnetic order that is given, and can change much with that order.", "The remaining notes are on the crystal's structure and ground state.", "r²SCAN puts the magnetic metals Cr, Fe and Co too low in energy beside many of their compounds, so one that has been made can seem unstable, most of all where that element is among its competing phases."], "caution": "The crystal's structure or ground state is in some doubt; see the notes after the results.", "structure": {"cell": {"a": 6.166}, "sites": [["Co", "4a", 0, 0, 0], ["In", "4c", 0.25, 0.25, 0.25], ["Sb", "4d", 0.75, 0.75, 0.75]], "relaxed_in": "r²SCAN", "starting_structure": "a calculated one from the Alexandria database"}, "values": {"plasma_frequency_eV": 3.59, "rms_fermi_velocity_1e5_m_per_s": 4.1, "resistivity_times_mean_free_path_1e-16_ohm_m2": 16.4}, "ground_state": {"method": "r²SCAN", "program": "dft", "energy_above_hull_meV_per_atom": 196, "magnetic_order": "antiferromagnetic"}, "notes_on_the_results": {"notes": ["On their own k-mesh, these sums have 0.57 states per eV and atom at the Fermi level.", "The remaining notes are on the crystal's structure and ground state.", "Only some starts reach its moments, and DFT often gives such a metal moments that the real one lacks, so this one's may not be real."]}, "run_times": {"this_property": ["r²SCAN single point with band energies, 3 runs (6 atoms, 2,048 k-points, spin-polarised): from 26 s (bands at 75 k-points) to 73 s (bands at 320 k-points) on 16 vCPUs (Intel Xeon), summing to 2.1 min.", "BoltzTraP2, band interpolation and Boltzmann transport, 2 runs (6 atoms): 6 s (8 bands, 75 irreducible k-points) and 9 s (10 bands, 168 irreducible k-points) on 4 vCPUs (AMD EPYC).", "Together these used 35 vCPU-minutes."]}}